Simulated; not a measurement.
{"formula": "Cs2K2TiO4", "space_group": "I-42m", "property": "spin–orbit splittings at the band edges", "method": {"name": "r²SCAN with spin–orbit coupling", "program": "dft", "known_error": "In our tests on 11 semiconductors with no atom heavier than tellurium, r²SCAN's split-off energies were typically 5% under the measured ones (in Carrier and Wei, arXiv:cond-mat/0403409), while its gaps are usually too narrow, and its spin splittings have had only one test against measurement (Sakano et al., arXiv:1205.3005)."}, "notes": ["The bands, and so the gap, were made self-consistent with spin–orbit coupling, with no atom moved.", "Coordinates of k are in the reciprocal axes of the conventional cell.", "The remaining notes are on the crystal's structure and ground state.", "In a wide-gap oxide of Ti, V, Nb, Ta, Mo or W, the gap in r²SCAN+rVV10 is typically 0 to 15% below the measured edge of absorption, by our tests."], "structure": {"cell": {"a": 6.395, "c": 11.274}, "sites": [["Cs", "4e", 0, 0, 0.3111], ["K", "4c", 0, 0.5, 0], ["Ti", "2a", 0, 0, 0], ["O", "8i", 0.1655, 0.1655, 0.0934]], "relaxed_in": "r²SCAN+rVV10", "starting_structure": "a calculated one, made by putting other elements into a structure from the Materials Project or the Crystallography Open Database and relaxing it with the learned potential PET-OMat"}, "values": {"r²SCAN_gap_without_the_coupling_eV": 3.39, "r²SCAN_gap_with_the_coupling_eV": 3.39, "valence_top_at": "zone-boundary point k = (0, 0, 1)", "conduction_bottom_at": "Γ", "valence_spin_splitting_meV": 0, "valence_spin_splitting_coefficient_α_eV_Å": "under 0.05", "conduction_spin_splitting_meV": 0, "conduction_spin_splitting_coefficient_α_eV_Å": "under 0.05"}, "ground_state": {"method": "r²SCAN+rVV10", "program": "dft", "energy_above_hull_meV_per_atom": 76, "magnetic_order": "none"}, "notes_on_the_results": {"notes": ["Without the coupling, the valence edge at the zone-boundary point k = (0, 0, 1) has three levels within 173 meV. With it, the second pair of levels there lies 169 meV lower than the first, and the third 177 meV lower. The closest fit to one threefold level has a split-off energy of 11 meV. That doesn't count as a value, since unrelated levels can fit so small an energy by chance.", "Without the coupling, the conduction edge isn't a threefold level that lies clear of the other bands, so it gets no split-off energy.", "Spins at the valence edge: the band's two branches lie within 1 meV of each other. Near the zone-boundary point k = (0, 0, 1) they have no splitting that is linear in k, or one with a coefficient under 0.05 eV Å.", "Spins at the conduction edge: the band's two branches lie within 1 meV of each other. Near Γ they have no splitting that is linear in k, or one with a coefficient under 0.05 eV Å. The fit gives about 0.008, which is too small to be resolved here."]}, "run_times": {"this_property": ["r²SCAN single point, 2 runs (9 atoms): 7 s (36 k-points) and 22 s (200 k-points) on 4 vCPUs (Intel Xeon).", "r²SCAN single point with band energies, 2 runs (9 atoms, 36 k-points): 9 s (bands at 12 k-points) and 22 s (bands at 49 k-points) on 4 vCPUs (Intel Xeon).", "r²SCAN+SOC single point with band energies (9 atoms, 36 k-points, with a search for the band edges over many further k-points): 25 s on 16 vCPUs (Intel Xeon).", "Together these used 11 vCPU-minutes."]}}